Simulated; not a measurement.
{"formula": "Ba2PdPt", "space_group": "P2_1/m", "property": "orbital make-up of the electronic states", "method": {"name": "r²SCAN, with Löwdin's projections of the states", "program": "our DFT code", "known_error": "In our tests on 61 crystals, our DFT code and VASP agreed within 0.05 eV on a centre and 1 point on a share nine times in ten, but another choice of orbitals often changes a share by 10 to 60% of itself, and typically moves a centre by 0.1 eV, or by 0.3 for an early metal's d and 0.7 for a metal's p."}, "notes": ["Our DFT code projects the states on free atoms' orbitals, made orthogonal by Löwdin's method, and our own script averages over energy, so counts and shares are approximate.", "A shell's centre is the mean energy of the middle 80% of its filled states, over all its element's atoms, and its marks are the means around their 10% and 90% points. Its count includes its share of the bonds, so a formally empty shell has one too.", "Energies are from the Fermi level, and states are counted down to −12 eV, or −17 for Ba 5p. A shell may have gaps between its marks, so its centre is a mean and needn't be a level. Weight in a distant band can pull a mark far out, and the centre too.", "Densities of states are of both spins, and are converged to about 5%, except beside narrow peaks and in dips. Those at the Fermi level are averaged over about 0.1 eV, so beside a steep edge they take in its tail.", "The rest of the states lies in shells that aren't named, such as most elements' outer s, or in no orbital, as between the atoms. Most metals' empty p shells aren't projected on, so their neighbours' counts and shares take in part of that weight.", "The empty d shell of Ba is projected on for the shares, and not for the counts.", "The d shell of Ba is wide enough to take in part of the neighbours' states, so its weight at the Fermi level can be too high.", "These states are calculated without spin–orbit coupling, which would split Ba 5p and Pt 5d."], "structure": {"cell": {"a": 6.263, "b": 4.656, "c": 8.832, "beta": 111.02}, "sites": [["Ba", "2e", 0.2019, 0.25, 0.4283], ["Ba", "2e", 0.7123, 0.25, 0.9338], ["Pd", "2e", 0.6443, 0.25, 0.2844], ["Pt", "2e", 0.1434, 0.25, 0.7861]], "relaxed_in": "r²SCAN", "starting_structure": "a calculated one from the Alexandria database"}, "values": {"filled_shells": {"Ba 5p": {"electrons_per_atom": 6.0, "centre_eV": -13.53, "lower_mark_eV": -13.9, "upper_mark_eV": -13.2}, "Pd 4d": {"electrons_per_atom": 9.7, "centre_eV": -2.25, "lower_mark_eV": -3.2, "upper_mark_eV": -1.3}, "Pt 5d": {"electrons_per_atom": 9.5, "centre_eV": -2.33, "lower_mark_eV": -3.1, "upper_mark_eV": -1.3}}, "states_at_the_fermi_level_per_eV_per_atom": 0.13, "mean_states_per_eV_per_atom_in_ranges_from_the_fermi_level": {"−1.5 to 0 eV": 0.7, "−0.3 to 0 eV": 0.31, "0 to 0.3 eV": 0.1, "0 to 1.5 eV": 0.49}, "shares_at_the_fermi_level_percent": {"Ba 5d": 41, "Pt 5d": 15, "Pd 4d": 8, "the rest": 37}, "states_at_the_fermi_level_per_eV_per_atom_of_its_element": {"Ba 5d": 0.11, "Pd 4d": 0.042, "Pt 5d": 0.078}}, "ground_state": {"method": "r²SCAN", "program": "our DFT code", "energy_above_hull_meV_per_atom": 19, "magnetic_order": "none"}, "notes_on_the_results": {"notes": ["Within 1.5 eV of the Fermi level the density of states, per eV and atom and averaged over about 0.1 eV, is highest (1.47) at the lower end of that range. Within 1.5 eV of the Fermi level it is lowest (0.084) at +0.10 eV."]}, "run_times": {"this_property": ["Our DFT code, r²SCAN single point with density of states, 2 runs (8 atoms, 240 k-points, 1,232-point k-mesh for the density of states): 41 s each on 16 vCPUs (AMD EPYC).", "Of these, the runs added for the analysis of the shells (methods run: r²SCAN) used 11 vCPU-minutes.", "Of these, the runs added for the analysis of the Fermi level (methods run: r²SCAN) used 11 vCPU-minutes.", "A calculation may also rest on runs that weren't added for it."]}}